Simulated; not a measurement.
{"formula": "C12H7Cl4NO2S", "space_group": "P-1", "property": "band gap", "method": {"name": "HSE06, without phonons or spin–orbit coupling, but for the values that name the coupling", "program": "dft", "known_error": ""}, "notes": ["HSE06's band edges were sought on its k-mesh, at points where the ground state's bands lie at or near their edges, and where its own levels pointed to a narrower gap. So a place that symmetry doesn't fix is usually taken from those bands, and is only rough.", "Coordinates of k are in the reciprocal axes of the conventional cell."], "structure": {"cell": {"a": 8.076, "b": 8.119, "c": 11.599, "alpha": 80.57, "beta": 74.24, "gamma": 77.26}, "sites": [["C", "2i", 0.0482, 0.0982, 0.2107], ["C", "2i", 0.0601, 0.1153, 0.8577], ["C", "2i", 0.0889, 0.9683, 0.8031], ["C", "2i", 0.1104, 0.7999, 0.1033], ["C", "2i", 0.2177, 0.0127, 0.1703], ["C", "2i", 0.239, 0.5026, 0.5297], ["C", "2i", 0.2508, 0.8631, 0.1168], ["C", "2i", 0.246, 0.3841, 0.4532], ["C", "2i", 0.3124, 0.6464, 0.4828], ["C", "2i", 0.3234, 0.4116, 0.331], ["C", "2i", 0.3936, 0.673, 0.3616], ["C", "2i", 0.3984, 0.5551, 0.285], ["H", "2i", 0.0223, 0.2137, 0.2529], ["H", "2i", 0.1688, 0.1635, 0.8687], ["H", "2i", 0.3081, 0.7366, 0.5433], ["H", "2i", 0.3276, 0.0608, 0.1794], ["H", "2i", 0.3244, 0.3216, 0.2713], ["H", "2i", 0.4549, 0.7828, 0.3273], ["H", "2i", 0.4794, 0.4761, 0.1148], ["O", "2i", 0.4283, 0.1425, 0.8898], ["O", "2i", 0.4803, 0.287, 0.0448], ["N", "2i", 0.4786, 0.5734, 0.161], ["S", "2i", 0.4704, 0.7566, 0.0771], ["Cl", "2i", 0.1408, 0.613, 0.041], ["Cl", "2i", 0.1425, 0.4728, 0.6817], ["Cl", "2i", 0.1582, 0.2027, 0.5069], ["Cl", "2i", 0.302, 0.8676, 0.7493]], "relaxed_in": "r²SCAN+rVV10", "starting_structure": "a measured one from the Crystallography Open Database"}, "values": {"band_gap_eV": 4.0, "gap_type": "indirect", "valence_top_at": "zone-boundary point k = (0.5, 0, 0.5)", "conduction_bottom_at": "zone-boundary point k = (0, 0, 0.5)", "least_direct_gap_eV": 4.04, "least_direct_gap_at": "near k = (0, 0, 0.33)", "band_gap_with_spin_orbit_eV": 4.0}, "ground_state": {"method": "r²SCAN+rVV10", "program": "dft", "energy_above_hull_meV_per_atom": 284, "band_gap_eV": 3.23, "magnetic_order": "none"}, "notes_on_the_results": {"notes": ["Spin–orbit coupling doesn't change the gap in r²SCAN on this structure, and so is taken not to change HSE06's."]}, "run_times": {"this_property": ["HSE06 single point with band energies (54 atoms, 12 k-points, bands at 7 k-points): 49 s on 32 vCPUs (Intel Xeon).", "r²SCAN single point, 2 runs (54 atoms): 18 s (18 k-points) and 22 s (75 k-points) on 16 vCPUs.", "r²SCAN single point with band energies, 2 runs (54 atoms, 18 k-points): 16 s (bands at 45 k-points) and 29 s (bands at 95 k-points) on 16 vCPUs (AMD EPYC).", "r²SCAN+SOC single point with band energies (54 atoms, 18 k-points, with a search for the band edges over many further k-points): 19 s on 16 vCPUs (AMD EPYC).", "Together these used 54 vCPU-minutes.", "Of these, the runs added for a study of the band edges with spin–orbit coupling (methods run: r²SCAN, r²SCAN+SOC) used 28 vCPU-minutes.", "A calculation may also rest on runs that weren't added for it."]}}